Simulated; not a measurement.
{"film": "amorphous In–Ga–Zn oxide (In:Ga:Zn = 1:1:4)", "defect": "one H in an oxygen vacancy", "method": "Plane-wave PAW DFT in VASP 6.6.1, with the potentials In_d, Ga_d_GW, Zn, O and H, at 450 eV, in a periodic amorphous cell of about 72 metal atoms, made self-consistent at the one k-point (¼, ¼, ¼). Each run begins with a rough one in PBEsol, which in a charged cell gives a BRMIX warning, as it starts from neutral atoms. Every run is a single point at a structure that r²SCAN relaxed in our DFT code, in a cell that a learned potential had quenched. A defect's structure is a minimum from a search about one site. It needn't be the lowest there, nor its charge the stable one. The cell has one defect for about 100 O, and a uniform background cancels any charge. Its O are matched to the perfect film's by the least movement, which also names any vacant site, and a distance from the defect is from the nearest of that site and its H. r²SCAN and LAK are meta-GGAs, and HSE06 is a screened hybrid. A quadrupole coupling, as NMR sees it, is C_Q = eQV_zz/h, where V_zz is the largest principal value in size of the electric field gradient at the nucleus, with the atoms at rest and no spin. η is that tensor's asymmetry, from 0 to 1, and near 1 the sign of C_Q means little. Q is 2.85783 for ²H, −25.58 for ¹⁷O, 772 for ¹¹⁵In, 107 for ⁷¹Ga and 122 for ⁶⁷Zn, in mb (Pyykkö, Mol. Phys. 116, 1328, 2018), the last good to 8%. The cores are frozen, so their polarisation is left out. The atoms described are any H, any hydroxyl's O, the nearest metal to any H on metal and, where electrons are trapped, the nearby metal or pair of metals whose spheres gain most s electrons in r²SCAN. Beside an H, those must also match the metals that hold the electrons in our DFT code. If that leaves no O or no metal, the most changed one is added, which is that within 4 Å whose 1s level the defect moves most, up or down. In, Ga and Zn count as bonded to O within 2.65, 2.35 and 2.5 Å, and to H within 2.45, 2.2 and 2.25, and H to O within 1.3.", "film's_making": "The film is modelled by 6 cubic, periodic and stoichiometric cells of 156 atoms, with no surface and no hydrogen of their own. A learned potential cooled each from a melt, at 10 K/ps from 1,900 to 700 K, at no pressure. 2 more of this film's cells were dropped for beginning to crystallise. r²SCAN relaxed the cells to zero pressure, though a cube keeps a shear stress of about 1 GPa, and aged them: it put a vacancy (neutral, and +2) or a proton at each O, or a hydride beside each metal atom, relaxed, undid that and relaxed again, and kept any form that was over 0.04 eV lower with no O–O or metal–metal bond. A wider search can still find lower ones. A sputtered or ALD film isn't made so, and its structure may differ.", "known_errors": "Against PySCF's r²SCAN with all electrons in 11 small molecules, the gradients at In, Ga and Zn were on average 10 to 12% too small with the usual potentials, and 2 to 4% with semicore ones, which free the next s and p shells. With either they were about 4% too small at O, and 3% too large at H. In four cells of amorphous InGaZnO₄, semicore potentials raised In's by 10%, Ga's by 9% and Zn's by 4%. No value here is corrected for that. In five defects' cells with the usual potentials, a cutoff of 600 eV or four k-points moved an element's in r²SCAN by under 1% on average. No larger cell was tried, and no second code has repeated a film.", "lab_check": "Against seven measured couplings of Zn, Ga and O in crystalline oxides and hydroxides, r²SCAN's median miss was 20%, which misses our bar of 15%, LAK's 20% and HSE06's 18%. r²SCAN's were 20 to 26% too small at three Ga, 43% at the one Zn, and up to 17% too large at three O. With semicore potentials, which we tried afterwards, its median miss was 18%. We found none at In or H, or in a film.", "series": "Quadrupole couplings: single H atoms in oxygen vacancies in amorphous In–Ga–Zn oxide (In:Ga:Zn = 1:1:4)", "cell": {"name": "cell 6, site 108", "atoms_with_no_defect": "In12 Ga12 Zn48 O84", "side_Å": 12.51, "film's_density_g/cm³": 5.7}, "charge": "+1", "hydrogen_is": "H on metal", "metals_about_the_vacant_site_in_the_perfect_film": "InZn2", "atoms_within_4_Å_of_the_defect_or_described_below,_by_their_numbers_in_this_cell,_xyz_in_Å": "the vacant site: 0.42 0.36 0.43; H 155: 0.00 0.00 0.00; Zn 45: 1.02 -1.23 0.42; Zn 70: -1.06 0.02 1.28; O 135: 0.13 -0.18 2.93; O 111: 2.61 -0.85 1.53; Zn 29: 1.59 2.92 0.40; O 101: 2.09 1.99 -1.22; O 85: 0.48 0.03 -2.95; O 82: -2.23 1.54 1.31; In 1: 2.07 0.61 2.95; O 79: -2.18 -1.60 1.42; O 116: 0.22 -3.07 0.33; O 151: 2.36 -1.76 -0.98; In 9: 0.32 2.03 -2.43; O 127: -1.53 2.34 -1.64; O 91: -0.09 3.56 1.02; O 76: 2.81 2.24 1.80; Zn 68: -1.72 -2.95 0.10; Zn 27: -1.73 3.07 0.14; Zn 28: 1.93 -1.18 -2.76; Ga 16: 3.78 -1.35 0.19; O 133: -2.32 -2.66 -1.72; Zn 30: 1.28 -3.56 -1.23", "about_this_form": ["The film doesn't go back once this defect is undone, so its changes include a lasting rearrangement."], "nuclei": [{"nucleus": "²H of atom 155", "is": "an H on metal", "neighbours_(and_how_many_O_each_metal_has)": "Zn at 1.65 Å (3 O), Zn at 1.66 Å (3 O); nearest O at 2.94 and 2.99 Å", "C_Q_MHz": {"r²SCAN": -0.046, "LAK": -0.048, "HSE06": -0.048}, "η": {"r²SCAN": 0.88, "LAK": 0.89, "HSE06": 0.89}}, {"nucleus": "¹⁷O of atom 111", "is": "the most changed O within 4 Å", "neighbours_(and_how_many_O_each_metal_has)": "Ga at 1.85 Å (4 O), Zn at 1.97 Å (3 O), In at 2.10 Å (5 O)", "from_the_defect_Å": 2.73, "in_the_perfect_film": "Ga at 1.91 Å (4 O), Ga at 1.94 Å (4 O), Zn at 2.08 Å (4 O), In at 2.28 Å (5 O)", "moved_from_there_Å": 0.29, "in_the_perfect_film_in_r²SCAN": {"C_Q_MHz": 2.49, "η": 0.69}, "C_Q_MHz": {"r²SCAN": 4.26, "LAK": 3.97, "HSE06": 4.45}, "η": {"r²SCAN": 0.81, "LAK": 0.79, "HSE06": 0.83}}, {"nucleus": "⁶⁷Zn of atom 45", "is": "the nearest metal to an H on metal", "neighbours": "O at 1.97, 2.01 and 2.01 Å; H at 1.65 Å; nearest metal Zn at 2.57 Å", "from_the_defect_Å": 1.65, "in_the_perfect_film": "O at 1.92, 1.93, 1.96 and 2.08 Å; nearest metal Ga at 2.75 Å", "moved_from_there_Å": 0.2, "in_the_perfect_film_in_r²SCAN": {"C_Q_MHz": 20.8, "η": 0.77}, "C_Q_MHz": {"r²SCAN": 19.8, "LAK": 20.2, "HSE06": 20.5}, "η": {"r²SCAN": 0.43, "LAK": 0.44, "HSE06": 0.46}}], "other_atoms_within_4_Å": {"columns": "the atom (and its neighbours), its distance from the defect in Å, C_Q in MHz in the perfect film in r²SCAN, the same here in r²SCAN, LAK and HSE06, and η here in r²SCAN", "rows": ["Zn 70 (3 O and 1 H, was 4 O) 1.66 22.8 -11.7 -11.8 -12.5 0.92", "O 135 (In2Zn2) 2.58 2.77 2.09 1.96 2.23 0.83", "Zn 29 (4 O) 2.81 -18.6 -17.4 -17.6 -18.4 0.62", "O 101 (InGaZn, was InGaZn2) 2.86 3.64 3.49 3.29 3.60 0.31", "O 85 (InGaZn) 2.99 5.06 3.99 3.61 4.24 0.11", "O 82 (GaZn2) 3.01 4.74 4.67 4.32 4.89 0.36", "In 1 (5 O) 3.03 -276 229 227 243 0.26", "O 79 (InZn3) 3.05 -1.90 1.12 1.15 1.12 0.54", "O 116 (Zn4) 3.10 1.17 -0.90 -0.79 -0.97 0.67", "O 151 (GaZn3, was GaZn2) 3.11 4.39 2.28 2.11 -2.42 0.98", "In 9 (5 O, was 4 O) 3.18 280 223 220 235 0.49", "O 127 (InZn2) 3.25 -4.74 4.83 4.39 5.04 0.84", "O 91 (Zn4) 3.29 2.01 2.57 2.44 2.65 0.44", "O 76 (In2Zn2) 3.33 -2.42 -1.66 -1.56 -1.74 0.44", "Zn 68 (4 O) 3.42 12.6 16.5 16.8 16.9 0.67", "Zn 27 (4 O) 3.46 11.6 -11.9 -12.1 -12.3 0.94", "Zn 28 (4 O) 3.57 -17.3 26.0 26.3 26.4 0.15", "Ga 16 (4 O) 3.78 14.6 16.8 16.8 17.5 0.47", "O 133 (Zn4) 3.93 2.22 -2.80 -2.59 -2.92 0.97", "Zn 30 (4 O) 3.98 17.6 23.5 24.1 24.0 0.48"]}, "run_times": ["r²SCAN ground state, with core levels and field gradients, in VASP, 2 runs (156 atoms): 728 to 1,045 s each on 16 vCPUs (AMD EPYC, Intel Xeon).", "LAK ground state, with core levels and field gradients, in VASP (156 atoms): 634 s on 16 vCPUs (AMD EPYC).", "HSE06 ground state, with core levels and field gradients, in VASP (156 atoms): 2,913 s on 16 vCPUs (Intel Xeon)."]}